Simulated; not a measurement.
{"material": "amorphous SiO₂/largely crystalline HfO₂ with an oxide layer of 50% Al and 50% Dy", "family": "dipole layers between amorphous silica and largely crystalline hafnia", "design": {"dopant": "Al", "codopant": "Dy", "share": 50}, "added_cations_1e14_per_cm2": {"Al": 3.63, "Dy": 3.63}, "method": "Learned potentials made this structure. NEP89 quenched the two films, and PET-MAD relaxed them, and then, with every mass set to 25 u, melted the middle of the stack at 5000 K, held it at 3200 K for 4.5 ps, cooled it to 1400 K in 9 ps and then to 100 K, and relaxed it. r²SCAN in our DFT code at 500 eV (PAW, Γ point, dipole correction) then relaxed it for up to 12 steps, towards 0.12 eV/Å. Atoms tagged 0 stayed where the potentials put them, and those tagged 2 moved as one body. The undoped stacks' and crystalline oxides' values were calculated beforehand in our DFT code, with the same PAW files. A threshold shift is the vacuum step of a blank, which is the same stack with a layer of HfO₂, less this stack's. The learned potential is poor for open 4f shells, so it melted Y in place of Dy, and only the DFT relaxation tells the two apart. There Dy is trivalent, with its 4f electrons held in the core, so their levels are left out of the gap.", "check_against_measurements": "This method missed its check: for six elements, differences between mean shifts were 0.32 V off, where 0.25 was allowed and predicting no change gives 0.44. That supports a large change's direction, and not its size. The other quantities are unchecked. Measured with Al alone, in other stacks: +40 mV for each 10¹⁴/cm² (Suarez-Segovia et al., IEEE Electron Device Letters), and +0.12 V for 0.56 nm of its oxide (Zheng et al., IEEE Transactions on Electron Devices, 2022). Measured with Dy alone, in other stacks: about −0.25 V from a 1 nm cap, of which an unknown share reached the interface (Van Elshocht et al., Journal of Vacuum Science and Technology B 27, 209, 2009).", "limits": "There is no silicon channel, gate metal or fixed charge, and the layer was put at the interface by hand. The potentials have no explicit long-range electrostatics. PET-MAD's energies favour large dipoles more than r²SCAN's do, so it probably exaggerates differences between layers. The slab's free faces can set its gap. The melt's height is fixed by an assumed volume for each oxide, which the added thickness mostly repeats.", "note": "This is one small glass. Its step scatters from glass to glass by 0.6 to 1.2 V, depending on the layer, so only the mean of many is a prediction. A state's shares are as our DFT code divides it among the atoms, and another division would give other shares.", "caution": "Some of these results are doubtful; see the notes after them.", "zero_of_the_shifts": "The blank only adds HfO₂ to HfO₂, which should shift nothing, yet its vacuum step lies 0.26 ± 0.05 V from that of the stack with no layer, for an unknown cause. So the zero of these shifts is unsure by about that much, and those from the blank were mostly more negative than the measured ones. This layer's mean shift is negative from the blank and positive from the stack with no layer, so the calculation doesn't show which way it moves a threshold.", "threshold_shift_of_all_cells_V": {"mean": -0.203, "standard_error": 0.077, "cells": 127, "mean_from_the_stack_with_no_layer": 0.067}, "r2SCAN": {"vacuum_step_hafnia_less_silica_eV": -0.701, "slab_gap_eV": 4.102, "highest_filled_state_shares": {"O": 0.95, "Si": 0.0, "Hf": 0.04, "Al": 0.0, "Dy": 0.0}, "lowest_empty_state_shares": {"O": 0.6, "Si": 0.09, "Hf": 0.14, "Al": 0.05, "Dy": 0.11}, "threshold_shift_V": -0.976, "largest_force_left_eV_per_angstrom": 0.077, "dopants": {"Al": {"effective_coordination_number": 3.94, "oxygen_bond_angstrom": 1.762, "share_of_its_oxygens_on_Si": 0.57, "share_of_its_oxygens_on_Hf": 0.36}, "Dy": {"effective_coordination_number": 4.89, "oxygen_bond_angstrom": 2.275, "share_of_its_oxygens_on_Si": 0.56, "share_of_its_oxygens_on_Hf": 0.5}}, "Si_O_Si_bridges": 40, "oxygens_on_one_Si": 16, "O_O_bonds": 0}, "structure_from_the_learned_potentials": {"cell_angstrom": [10.5, 10.5, 29.0], "elements": "O O O O Si O O Si Si Si O O Si O O O O Si Si O O O O O Si Si O Si O O O O O Si Si Si O Si Si Si Si O O O O O O Si O O O O O O O O O O Si Si Si O O Si O O Si O O O Si O O O Hf O O Hf O O O Hf O O Hf O Hf Hf O O O O Hf Hf Hf O O O Hf Hf O O O O O O O Hf Hf Hf Hf O O Hf Hf O O O O Hf O O Hf Hf O Hf O Hf O O O Hf O O O O O O Hf O O O O O O Al Al O O O O O O O O O Al Al O Dy Dy Dy Dy O", "tags": "01001011111001110110111010011010100000000111001001101010000100000110111021211212122221222112111221122222221111111222111112112112121212122222121111111111111111111111", "positions_angstrom": [[6.782, 2.084, 7.548], [9.622, 8.363, 10.757], [2.41, 1.189, 8.345], [6.141, 0.869, 5.308], [2.699, 8.305, 16.272], [6.708, 7.78, 6.577], [1.535, 4.63, 14.296], [0.094, 2.993, 10.955], [9.83, 4.903, 9.748], [0.27, 8.579, 11.991], [5.848, 3.491, 14.263], [4.824, 8.987, 5.429], [7.979, 6.825, 6.995], [1.479, 2.487, 10.363], [4.803, 6.039, 9.997], [0.359, 4.694, 11.104], [10.348, 5.186, 8.23], [2.847, 1.975, 9.715], [8.44, 7.506, 9.947], [9.706, 1.882, 7.951], [9.741, 0.798, 10.295], [1.875, 9.111, 11.72], [8.742, 5.95, 10.299], [5.014, 4.557, 7.745], [6.53, 1.493, 11.583], [10.426, 5.354, 6.615], [1.465, 5.712, 6.163], [0.319, 6.291, 16.662], [2.298, 9.197, 9.227], [2.702, 5.34, 8.44], [3.964, 7.84, 17.264], [10.083, 3.88, 6.058], [10.206, 2.286, 12.338], [9.359, 0.531, 8.785], [7.016, 2.098, 5.935], [4.957, 0.007, 6.036], [5.346, 5.989, 5.487], [6.513, 0.741, 8.405], [1.21, 9.049, 8.068], [5.143, 7.518, 6.096], [9.977, 2.309, 6.404], [6.887, 7.769, 10.432], [8.772, 10.202, 15.899], [10.432, 7.49, 17.703], [9.336, 6.486, 6.119], [7.905, 10.429, 8.424], [3.816, 3.332, 9.663], [2.366, 6.455, 7.314], [0.948, 1.643, 6.069], [7.071, 8.21, 14.614], [6.225, 1.195, 9.974], [7.331, 5.355, 7.184], [3.317, 0.675, 10.637], [8.602, 1.874, 5.595], [7.493, 5.454, 13.265], [1.222, 7.476, 7.859], [6.362, 3.542, 5.535], [3.753, 7.246, 6.96], [2.174, 0.802, 6.749], [5.337, 7.364, 10.84], [5.979, 4.816, 6.465], [10.334, 9.829, 8.344], [5.356, 10.391, 7.634], [4.13, 4.898, 9.062], [1.809, 9.721, 6.721], [10.318, 9.929, 12.842], [7.162, 3.832, 13.371], [3.577, 0.885, 5.929], [9.356, 3.361, 9.921], [7.005, 3.077, 11.92], [3.004, 9.567, 10.588], [8.545, 7.534, 8.314], [7.488, 5.567, 21.865], [5.232, 9.317, 19.189], [2.236, 6.686, 22.162], [2.209, 6.742, 19.982], [8.947, 2.635, 17.065], [9.238, 1.435, 22.163], [9.262, 6.925, 20.012], [7.486, 8.093, 21.673], [6.129, 2.388, 17.472], [3.986, 4.103, 23.262], [3.978, 2.846, 21.679], [5.736, 8.059, 23.625], [2.236, 1.438, 22.163], [9.809, 6.161, 15.452], [5.738, 6.685, 22.157], [3.985, 9.352, 23.26], [2.239, 5.252, 23.692], [5.688, 3.987, 19.389], [0.457, 1.566, 15.041], [0.483, 8.093, 21.676], [8.809, 9.505, 17.8], [5.178, 4.152, 17.221], [4.0, 2.618, 19.594], [5.739, 5.251, 23.685], [0.484, 2.844, 21.681], [5.314, 6.478, 15.008], [3.984, 7.906, 19.599], [5.737, 1.435, 22.162], [9.237, 2.808, 23.633], [2.234, 8.06, 23.631], [5.736, 10.499, 23.688], [2.237, 0.001, 23.689], [3.986, 0.32, 21.87], [7.486, 2.843, 21.678], [1.956, 9.713, 16.626], [5.935, 7.592, 16.512], [8.999, 1.799, 15.33], [10.138, 3.29, 18.485], [1.833, 0.399, 18.511], [2.271, 1.608, 20.074], [7.61, 7.882, 17.874], [0.486, 9.348, 23.26], [7.487, 9.348, 23.258], [9.237, 10.498, 23.69], [6.86, 1.079, 14.766], [1.023, 2.077, 17.703], [3.421, 3.759, 18.096], [7.307, 2.639, 19.357], [3.103, 8.493, 14.717], [7.487, 0.318, 21.871], [7.461, 6.247, 19.24], [5.641, 0.326, 18.065], [9.236, 8.056, 23.628], [0.602, 7.914, 19.596], [8.548, 3.37, 14.157], [7.488, 4.101, 23.258], [7.654, 0.406, 18.502], [9.236, 5.25, 23.687], [2.346, 9.156, 19.405], [0.487, 4.1, 23.265], [9.246, 2.121, 19.847], [5.736, 2.811, 23.63], [5.267, 6.966, 12.406], [0.487, 0.317, 21.87], [0.489, 5.565, 21.871], [2.235, 2.81, 23.635], [9.239, 6.684, 22.158], [3.978, 8.095, 21.676], [8.34, 4.444, 18.954], [3.986, 5.569, 21.87], [3.545, 1.536, 14.801], [0.384, 7.229, 12.827], [3.825, 4.514, 15.751], [5.23, 1.812, 14.167], [6.437, 6.806, 13.688], [7.74, 0.559, 12.143], [0.58, 4.836, 17.395], [4.363, 8.662, 10.669], [6.261, 5.838, 17.488], [5.995, 9.665, 16.434], [5.664, 6.74, 20.021], [5.686, 1.466, 19.992], [1.837, 6.882, 16.164], [10.433, 9.826, 18.891], [9.44, 0.712, 11.972], [7.168, 9.902, 15.096], [3.742, 1.042, 18.092], [1.954, 0.086, 14.378], [10.106, 5.305, 13.506], [2.089, 3.24, 15.973], [3.178, 6.044, 14.362], [5.24, 1.243, 12.518]]}, "structure_after_r2SCAN": {"cell_angstrom": [10.5, 10.5, 29.0], "elements": "O O O O Si O O Si Si Si O O Si O O O O Si Si O O O O O Si Si O Si O O O O O Si Si Si O Si Si Si Si O O O O O O Si O O O O O O O O O O Si Si Si O O Si O O Si O O O Si O O O Hf O O Hf O O O Hf O O Hf O Hf Hf O O O O Hf Hf Hf O O O Hf Hf O O O O O O O Hf Hf Hf Hf O O Hf Hf O O O O Hf O O Hf Hf O Hf O Hf O O O Hf O O O O O O Hf O O O O O O Al Al O O O O O O O O O Al Al O Dy Dy Dy Dy O", "tags": "01001011111001110110111010011010100000000111001001101010000100000110111021211212122221222112111221122222221111111222111112112112121212122222121111111111111111111111", "positions_angstrom": [[6.782, 2.084, 7.548], [9.574, 8.337, 10.744], [2.41, 1.189, 8.345], [6.141, 0.869, 5.308], [1.838, 8.322, 16.17], [6.708, 7.78, 6.577], [0.647, 4.705, 14.257], [0.077, 3.054, 10.961], [9.784, 4.915, 9.73], [0.232, 8.56, 11.954], [5.306, 3.501, 14.088], [4.824, 8.987, 5.429], [7.979, 6.825, 6.995], [1.421, 2.555, 10.287], [4.796, 6.105, 9.9], [0.323, 4.748, 11.062], [10.348, 5.186, 8.23], [2.804, 2.003, 9.71], [8.39, 7.511, 9.935], [9.706, 1.882, 7.951], [9.661, 0.774, 10.308], [1.814, 9.048, 11.641], [8.679, 5.947, 10.312], [5.014, 4.557, 7.745], [6.376, 1.544, 11.548], [10.426, 5.354, 6.615], [1.465, 5.712, 6.163], [-0.594, 6.38, 16.462], [2.3, 9.215, 9.194], [2.702, 5.34, 8.44], [3.072, 7.822, 17.16], [10.083, 3.88, 6.058], [10.202, 2.308, 12.321], [9.359, 0.531, 8.785], [7.016, 2.098, 5.935], [4.957, 0.007, 6.036], [5.346, 5.989, 5.487], [6.513, 0.741, 8.405], [1.21, 9.049, 8.068], [5.143, 7.518, 6.096], [9.977, 2.309, 6.404], [6.848, 7.805, 10.397], [8.001, 10.19, 15.924], [9.492, 7.529, 17.531], [9.336, 6.486, 6.119], [7.905, 10.429, 8.424], [3.799, 3.349, 9.682], [2.366, 6.455, 7.314], [0.948, 1.643, 6.069], [6.36, 8.205, 14.645], [6.184, 1.175, 9.947], [7.331, 5.355, 7.184], [3.182, 0.712, 10.659], [8.602, 1.874, 5.595], [6.938, 5.492, 13.24], [1.222, 7.476, 7.859], [6.362, 3.542, 5.535], [3.753, 7.246, 6.96], [2.174, 0.802, 6.749], [5.264, 7.455, 10.736], [5.979, 4.816, 6.465], [10.334, 9.829, 8.344], [5.356, 10.391, 7.634], [4.13, 4.898, 9.062], [1.809, 9.721, 6.721], [10.236, 9.921, 12.77], [6.657, 3.868, 13.282], [3.577, 0.885, 5.929], [9.303, 3.378, 9.942], [6.658, 3.174, 11.794], [2.959, 9.602, 10.568], [8.545, 7.534, 8.314], [6.471, 5.649, 21.67], [4.174, 9.456, 18.998], [1.219, 6.768, 21.967], [1.214, 6.801, 19.789], [8.015, 2.67, 16.964], [8.221, 1.516, 21.968], [8.262, 7.005, 19.825], [6.469, 8.175, 21.478], [5.148, 2.455, 17.256], [2.969, 4.184, 23.067], [2.961, 2.928, 21.484], [4.72, 8.14, 23.43], [1.219, 1.519, 21.968], [8.981, 6.342, 15.175], [4.721, 6.766, 21.962], [2.969, 9.433, 23.065], [1.222, 5.334, 23.497], [4.73, 4.066, 19.182], [-0.243, 1.556, 15.029], [-0.534, 8.174, 21.481], [7.788, 9.577, 17.802], [4.253, 4.223, 16.995], [3.005, 2.744, 19.396], [4.723, 5.332, 23.491], [-0.532, 2.925, 21.486], [4.492, 6.515, 14.818], [2.997, 7.988, 19.417], [4.72, 1.517, 21.967], [8.22, 2.889, 23.439], [1.217, 8.141, 23.436], [4.72, 10.581, 23.494], [1.221, 0.083, 23.495], [2.969, 0.402, 21.675], [6.469, 2.924, 21.483], [1.139, 9.745, 16.52], [5.033, 7.638, 16.367], [8.284, 1.79, 15.268], [9.16, 3.379, 18.406], [0.858, 0.469, 18.351], [1.311, 1.673, 19.898], [6.612, 7.94, 17.793], [-0.531, 9.43, 23.066], [6.47, 9.429, 23.064], [8.22, 10.579, 23.495], [6.275, 1.086, 14.704], [0.055, 2.193, 17.64], [2.46, 3.914, 17.889], [6.326, 2.674, 19.167], [2.356, 8.515, 14.656], [6.47, 0.4, 21.677], [6.462, 6.273, 19.096], [4.612, 0.43, 17.841], [8.219, 8.138, 23.433], [-0.374, 7.978, 19.419], [8.043, 3.381, 14.038], [6.471, 4.183, 23.063], [6.61, 0.516, 18.374], [8.219, 5.332, 23.493], [1.354, 9.23, 19.262], [-0.53, 4.181, 23.07], [8.248, 2.153, 19.7], [4.719, 2.892, 23.435], [4.982, 7.107, 12.255], [-0.53, 0.398, 21.676], [-0.528, 5.647, 21.677], [1.218, 2.892, 23.44], [8.222, 6.766, 21.964], [2.961, 8.177, 21.481], [7.386, 4.487, 18.824], [2.969, 5.651, 21.676], [3.097, 1.42, 14.546], [0.318, 7.199, 12.809], [2.972, 4.51, 15.487], [4.73, 1.808, 13.985], [5.823, 6.793, 13.696], [7.651, 0.76, 12.22], [-0.39, 4.893, 17.154], [4.374, 8.798, 10.512], [5.396, 5.864, 17.286], [5.115, 9.723, 16.275], [4.656, 6.824, 19.824], [4.651, 1.56, 19.788], [0.959, 6.924, 16.032], [9.466, 9.905, 18.763], [9.352, 0.777, 11.98], [6.435, 9.904, 15.076], [2.73, 1.193, 17.864], [1.391, 0.175, 14.361], [9.425, 5.437, 13.31], [1.122, 3.433, 15.976], [2.265, 6.155, 14.171], [5.049, 1.21, 12.375]]}, "notes_on_the_results": {"known_limit": "Where our DFT code holds a lanthanide's 4f shell in the core, it uses pslibrary's PAW files with an added f projector. That projector was set by agreement with VASP, so a repeat in VASP isn't wholly independent. "}, "run_times": ["melt and quench of 2 cells with the learned potential PET-MAD, 64 runs (164 atoms): 2,225 to 6,183 s each on 4 vCPUs (AMD EPYC, Intel Xeon).", "r²SCAN relaxation in our DFT code, 128 runs (164 atoms): 113 to 864 s each on 16 vCPUs (AMD EPYC, Intel Xeon).", "HSE06 single point in our DFT code, 4 runs (164 atoms): 510 to 821 s each on 16 vCPUs (AMD EPYC, Intel Xeon)."]}